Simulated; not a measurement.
{"step": "Si–Si + H₂O → Si–OH + H–Si", "site": "a vacancy of O", "place": "5.9 Å into the amorphous SiO₂ from interface 2, amorphous InGaZnO₄ over amorphous SiO₂", "stack": "amorphous SiO₂ on amorphous InGaZnO₄", "series": ["the reactions of one O vacancy (at O96, a vacancy of O) in a stack of amorphous SiO₂ on amorphous InGaZnO₄, by the reagent", "the step Si–Si + H₂O → Si–OH + H–Si, at the O vacancy of amorphous SiO₂ in a stack of amorphous SiO₂ on amorphous InGaZnO₄, by its depth at interface 2, amorphous InGaZnO₄ over amorphous SiO₂"], "model": "The clean cell has 245 atoms and is 11.0 × 11.0 Å in the plane. It repeats 14 Å of amorphous InGaZnO₄ and 12 Å of amorphous SiO₂, with no vacuum. The periodic stack has 14 Å of amorphous InGaZnO₄ and 12 Å of amorphous SiO₂, with two abrupt interfaces and no hydrogen. Both glasses were melted and quenched together, with walls to keep their cations from mixing, on the learned potential NEP89, and then annealed on the learned potential PET-MAD, while a restraint kept the layers from polarising along the normal. This one was chosen from 8 that r²SCAN relaxed, by their energies, gaps, built-in fields and odd coordinations. r²SCAN aged it by keeping whichever of 644 local disturbances lowered it, and relaxed its atoms and its period at a fixed area. The disorder of so small a cell leaves a built-in field of about 0.6 V/nm in the amorphous SiO₂, in r²SCAN. It is one model of many possible local structures.", "method": "Plane-wave PAW DFT in our DFT code, with waves that fade out about a cutoff of 510 eV and end at 561, the one k-point (¼, ¼, ¼) and 0.01 eV of Gaussian smearing. A model of springs sketched routes for this step, with its possible partners and the sides from which they meet. A learned potential followed those, and proposed 4 routes. The meta-GGA r²SCAN took a single point at each one's top, and relaxed the ends of the lowest 2, with all atoms free in a fixed lattice. It ran a climbing-image nudged elastic band of five inner images on 2 of them, and the one with about the lowest top is given, with a preference for the named bonds and for low ends. The screened hybrid HSE06 then relaxed that route's ends and band again. The values in the double range-separated hybrid HISS are single points on HSE06's structures. The values in r²SCAN+rVV10 and the GGA RPBE are single points on r²SCAN's structures. The periodic images of each stage's fitted dipole are removed by this study's own model of layered dielectrics. Every functional's start, top and end were solved with a search for lower electronic states. This is one step at one site of one model, and another mechanism can be lower. The energies have no vibrations, tunnelling or temperature.", "known_errors": "Against 10 measured activation energies of H₂'s reaction with dangling bonds and of the H's loss, with zero-point terms, HSE06 was 0.35 eV off on average (16% of their size). That missed our marks, but beat predicting no change between like cases. The others' mean misses were: HISS 0.36 eV (17%), r²SCAN 0.39 eV (18%). At the Si and Ge of a channel, its barriers counted from H₂ in the gas were on average 0.33 eV too low (21%), and its energies to free an H atom 0.48 eV too high (18%). Some of the measured barriers count from H₂ dissolved in the oxide, which could move that first error by 0.1 eV (6%) either way. Those are all in Si, SiGe, SiC or SiO₂, and no other material's, passivant's or step's energy was checked. In 162 cases drawn at random, a wider search from another seed found a top over 0.1 eV lower in r²SCAN for 11, by up to 1.05 eV (65% of its barrier). In 124 cases, VASP's r²SCAN barrier on the same structures differed by 0.01 eV on average (0.9%). A site alone was relaxed once from the clean stack's structure, with no search for lower forms. ", "notes": ["The two paths differ in whether In21–O82 changes, so some of the functionals' spread may come from that."], "conventions": "The reaction energy is the end's less the start's. Each is this route's own local minimum, with the reactants or the products side by side, and their lowest form can lie well under it. Atoms keep their numbers in the clean stack, but for added ones and the site's own H, which follow those, and z runs across the layers. Each near atom is given in one periodic image, so a bond may cross the cell's edge. An IAO charge is an atom's charge in our DFT code's intrinsic atomic orbitals.", "bonds_in_HSE06": {"broken": ["Si146–Si173", "O246–H248"], "formed": ["Si146–H248", "Si173–O246"]}, "barrier_eV": {"HSE06": 1.96, "HISS": 2.09, "r²SCAN": 1.87, "r²SCAN+rVV10": 1.86, "RPBE": 2.0}, "reverse_barrier_eV": {"HSE06": 1.82, "HISS": 2.08, "r²SCAN": 1.85, "r²SCAN+rVV10": 1.86, "RPBE": 1.46}, "reaction_energy_eV": {"HSE06": 0.14, "HISS": 0.0, "r²SCAN": 0.02, "r²SCAN+rVV10": 0.0, "RPBE": 0.54}, "eV over the neutral site alone and H₂O in the gas": {"start": {"HSE06": -0.1, "HISS": -0.17, "r²SCAN": -0.32, "r²SCAN+rVV10": -0.53, "RPBE": 0.27}, "top": {"HSE06": 1.86, "HISS": 1.92, "r²SCAN": 1.55, "r²SCAN+rVV10": 1.33, "RPBE": 2.27}, "end": {"HSE06": 0.04, "HISS": -0.16, "r²SCAN": -0.31, "r²SCAN+rVV10": -0.53, "RPBE": 0.8}}, "agreement_of_the_functionals": {"spread_of_the_barrier": "0.23 eV, or 12% of HSE06's barrier", "all_give_the_reaction_energy_one_sign": false}, "paths": {"HSE06": {"distance_along_it_angstrom": [0.0, 1.29, 2.55, 3.86, 4.84, 5.64, 6.43], "uncorrected_energy_eV": [0.0, 0.07, 0.41, 1.96, 0.54, 0.24, 0.14], "lengths_angstrom": {"Si146–Si173": [2.35, 2.34, 2.37, 2.65, 3.08, 3.22, 3.28], "Si146–H248": [4.27, 3.42, 2.66, 1.8, 1.45, 1.44, 1.45], "Si173–O246": [2.96, 2.58, 2.17, 1.83, 1.65, 1.62, 1.61], "O246–H248": [0.96, 0.96, 0.96, 1.24, 1.99, 2.1, 2.18]}}, "r²SCAN": {"distance_along_it_angstrom": [0.0, 0.88, 1.88, 2.92, 3.9, 5.02, 6.43], "uncorrected_energy_eV": [0.0, 0.04, 0.17, 0.66, 1.87, 0.36, 0.02], "lengths_angstrom": {"In21–O82": [2.5, 2.5, 2.52, 2.56, 2.58, 2.63, 2.84], "Si146–Si173": [2.35, 2.34, 2.35, 2.4, 2.64, 3.1, 3.3], "Si146–H248": [4.2, 3.6, 3.14, 2.43, 1.81, 1.45, 1.45], "Si173–O246": [2.92, 2.69, 2.42, 2.11, 1.85, 1.65, 1.61], "O246–H248": [0.96, 0.96, 0.97, 0.97, 1.25, 2.03, 2.2]}}}, "hydrogen's_vibrations_in_r²SCAN": {"moving_atoms_with_all_others_held": ["H248"], "harmonic_modes_per_cm": {"start": [312, 1125, 3706], "top": ["1147i", 1034, 1770], "end": [862, 1021, 2404]}, "zero_point_energy_to_add_eV": {"barrier": {"H": -0.145, "D": -0.103}, "reverse_barrier": {"H": -0.092, "D": -0.065}, "reaction_energy": {"H": -0.053, "D": -0.038}}}, "rates": {"about": "Estimates as (kT/h) exp(−barrier/kT), with any zero-point term above, and with no entropy or tunnelling. They are for atoms that already lie as at that end, so the supply of a reactant isn't in them. A barrier under 0.15 eV has none, nor has a path with no top between its ends, or an end that is held or that lies over a dip. The isotope ratio is from the harmonic partition functions of the modes above. An error of 0.1 eV is a factor of 18 at 125 °C, and of 6 at 400 °C.", "forward at 125 °C": {"log10_per_second": {"HSE06": -10.1, "HISS": -11.7, "r²SCAN": -8.9, "r²SCAN+rVV10": -8.8, "RPBE": -10.6}, "spread_in_decades": 2.9, "rate_over_that_with_D_for_every_moving_H": 4.2}, "forward at 400 °C": {"log10_per_second": {"HSE06": -0.4, "HISS": -1.4, "r²SCAN": 0.2, "r²SCAN+rVV10": 0.3, "RPBE": -0.7}, "spread_in_decades": 1.7, "rate_over_that_with_D_for_every_moving_H": 2.5}, "reverse at 125 °C": {"log10_per_second": {"HSE06": -9.0, "HISS": -12.2, "r²SCAN": -9.3, "r²SCAN+rVV10": -9.5, "RPBE": -4.4}, "spread_in_decades": 7.8, "rate_over_that_with_D_for_every_moving_H": 2.3}, "reverse at 400 °C": {"log10_per_second": {"HSE06": 0.2, "HISS": -1.7, "r²SCAN": 0.0, "r²SCAN+rVV10": -0.1, "RPBE": 2.9}, "spread_in_decades": 4.6, "rate_over_that_with_D_for_every_moving_H": 1.8}}, "electrons_in_HSE06": {"gap of amorphous InGaZnO₄, eV": 2.62, "start": {"iao_charges": {"O246": -0.77, "H247": 0.4, "H248": 0.41, "Si173": 1.36, "Si146": 1.44}, "localised orbitals over the valence edge of amorphous InGaZnO₄": [{"eV": 0.11, "spin": "both", "filling": 1.0, "largest_shares": {"Si173": 0.18, "Si146": 0.16, "O127": 0.1, "O77": 0.09}}]}, "top": {"iao_charges": {"O246": -0.77, "H247": 0.4, "H248": 0.17, "Si173": 1.61, "Si146": 1.41}, "localised orbitals over the valence edge of amorphous InGaZnO₄": [{"eV": 1.17, "spin": "both", "filling": 1.0, "largest_shares": {"O246": 0.23, "H248": 0.2, "Si146": 0.15, "O77": 0.08}}]}, "end": {"iao_charges": {"O246": -0.86, "H247": 0.39, "H248": -0.21, "Si173": 1.8, "Si146": 1.61}, "localised orbitals over the valence edge of amorphous InGaZnO₄": [{"eV": -0.09, "spin": "both", "filling": 1.0, "largest_shares": {"O246": 0.29, "H248": 0.26, "O193": 0.1, "O197": 0.08}}]}}, "ends_in_HSE06": {"start": [{"atom": "O246", "bonds_angstrom": {"H247": 0.959, "H248": 0.96}, "bond_angles_degrees": [105.3]}, {"atom": "H247", "bonds_angstrom": {"O246": 0.959}}, {"atom": "H248", "bonds_angstrom": {"O246": 0.96}}, {"atom": "Si173", "bonds_angstrom": {"O84": 1.625, "O126": 1.629, "O77": 1.631, "Si146": 2.346}, "bond_angles_degrees": [98.3, 101.2, 107.9, 110.6, 111.1, 125.1]}, {"atom": "Si146", "bonds_angstrom": {"O193": 1.61, "O197": 1.63, "O236": 1.648, "Si173": 2.346}, "bond_angles_degrees": [102.1, 107.1, 108.0, 108.8, 112.2, 118.1]}], "end": [{"atom": "O246", "bonds_angstrom": {"H247": 0.966, "Si173": 1.606}, "bond_angles_degrees": [119.9]}, {"atom": "H247", "bonds_angstrom": {"O246": 0.966}}, {"atom": "H248", "bonds_angstrom": {"Si146": 1.447}}, {"atom": "Si173", "bonds_angstrom": {"O246": 1.606, "O84": 1.61, "O126": 1.616, "O77": 1.634}, "bond_angles_degrees": [99.6, 103.3, 106.7, 110.7, 111.5, 124.9]}, {"atom": "Si146", "bonds_angstrom": {"H248": 1.447, "O193": 1.616, "O197": 1.619, "O236": 1.64}, "bond_angles_degrees": [101.8, 103.9, 105.7, 111.6, 116.4, 117.5]}]}, "near_atoms_in_HSE06_angstrom": {"start": {"H248": [1.58, -1.77, 1.03], "O246": [1.05, -1.06, 1.38], "Si173": [0.86, 1.6, 0.09], "H247": [0.24, -1.47, 1.69], "Si146": [-1.08, 0.88, -1.0], "O193": [-1.23, -0.69, -1.33], "O84": [2.17, 0.82, -0.47], "O93": [-1.59, 0.49, 2.08], "O236": [-2.45, 1.33, -0.2], "O77": [0.9, 3.12, -0.48], "O126": [1.0, 1.86, 1.7], "Si168": [-0.71, -2.13, -1.83], "O240": [-0.47, -3.0, -0.5], "O197": [-1.01, 1.69, -2.41], "Si166": [-2.89, 1.09, 1.34], "O76": [0.61, -2.04, -2.71], "O99": [-0.11, -0.55, 3.97], "Si154": [-1.24, 0.56, 3.67], "Si142": [3.78, 0.9, -0.3], "Si161": [-0.09, 2.67, -3.32], "O112": [1.42, 2.11, -3.38], "Si150": [-0.13, -4.27, 0.41], "O110": [4.21, 0.12, 1.05], "Si160": [2.02, 2.19, 2.89], "Si159": [0.53, 4.48, -1.24], "O217": [2.1, 0.85, 3.8], "O129": [-0.94, -4.16, 1.78], "O113": [1.44, -4.26, 0.8], "Si152": [1.44, -0.5, 4.46], "O71": [-0.91, 2.05, 4.25], "O139": [4.18, 2.47, -0.16], "O118": [2.19, -1.94, 4.15], "O80": [1.89, 5.36, -1.36]}, "top, those over 0.1 Å from the start": {"H248": [0.0, 0.0, 0.0], "O246": [0.85, -0.31, 0.85], "Si173": [0.93, 1.42, 0.26], "H247": [0.35, -0.47, 1.66], "Si146": [-1.21, 0.71, -1.13], "O193": [-1.53, -0.84, -1.5], "O84": [2.27, 1.11, -0.6], "O77": [0.3, 2.83, -0.36], "O126": [1.23, 2.06, 1.73], "Si168": [-0.8, -2.22, -1.9], "O197": [-1.04, 1.52, -2.52], "O76": [0.52, -1.98, -2.76], "O99": [-0.01, -0.46, 3.83], "Si142": [3.85, 0.97, -0.31], "Si160": [2.21, 2.25, 2.97], "Si159": [0.31, 4.27, -1.08], "O217": [2.22, 0.85, 3.8], "O129": [-0.93, -4.03, 1.78], "O113": [1.42, -4.38, 0.79], "O139": [4.38, 2.49, -0.08], "O80": [1.8, 4.91, -1.16]}, "end, those over 0.1 Å from the start": {"H248": [0.05, 0.39, -1.05], "O246": [0.68, 0.18, 1.03], "Si173": [1.13, 1.6, 0.43], "H247": [-0.21, 0.08, 1.39], "Si146": [-1.34, 0.53, -1.43], "O193": [-1.77, -1.01, -1.69], "O84": [2.34, 1.21, -0.55], "O236": [-2.39, 1.1, -0.3], "O77": [0.14, 2.68, -0.27], "O126": [1.65, 2.49, 1.68], "Si168": [-0.87, -2.33, -1.97], "O240": [-0.47, -3.1, -0.62], "O197": [-1.29, 1.49, -2.73], "Si166": [-2.87, 1.07, 1.23], "O76": [0.46, -1.98, -2.78], "O99": [-0.02, -0.42, 3.94], "Si142": [3.91, 1.0, -0.27], "Si161": [-0.25, 2.58, -3.35], "O112": [1.28, 2.08, -3.38], "Si160": [2.44, 2.33, 3.05], "Si159": [0.23, 4.15, -0.99], "O217": [2.25, 0.85, 3.7], "O129": [-0.9, -3.96, 1.77], "O113": [1.4, -4.44, 0.78], "Si152": [1.52, -0.43, 4.43], "O71": [-0.85, 2.16, 4.17], "O139": [4.5, 2.48, 0.03], "O80": [1.76, 4.7, -1.02]}}, "other_routes_in_r²SCAN": ["Its top lies 0.02 eV over the given one's."], "run_times": ["r²SCAN relaxation in our DFT code (245 atoms): 102 s on 16 vCPUs (AMD EPYC).", "r²SCAN single point with a search for lower states in our DFT code, 5 runs (244 to 247 atoms): 124 to 257 s each on 16 vCPUs (AMD EPYC, Intel Xeon).", "sketches of the reaction's routes from a model of springs: 5 s on 2 vCPUs (AMD EPYC).", "searches for saddles and their ends with a learned potential, and not DFT (247 atoms): 52 s on one shared H100.", "r²SCAN single point in our DFT code, 4 runs (247 atoms): 39 to 138 s each on 16 vCPUs (AMD EPYC, Intel Xeon).", "r²SCAN relaxation of a reaction's end in our DFT code, 5 runs (244 to 247 atoms): 123 to 434 s each on 16 vCPUs (AMD EPYC, Intel Xeon).", "r²SCAN elastic band in our DFT code, 2 runs (247 atoms): 958 to 2,627 s each on 16 vCPUs (AMD EPYC, Intel Xeon).", "HSE06 relaxation in our DFT code (245 atoms): 22 s on one H200.", "HSE06 single point with a search for lower states in our DFT code, 5 runs (244 to 247 atoms): 34 to 40 s each on one H200.", "HSE06 relaxation of a reaction's end in our DFT code, 3 runs (244 to 247 atoms): 22 to 29 s each on one H200.", "HSE06 elastic band in our DFT code (247 atoms): 121 s on one H200.", "HISS single point with a search for lower states in our DFT code, 5 runs (244 to 247 atoms): 52 to 61 s each on one H200.", "RPBE single point with a search for lower states in our DFT code, 5 runs (244 to 247 atoms): 87 to 263 s each on 16 vCPUs (AMD EPYC, Intel Xeon).", "r²SCAN+rVV10 single point with a search for lower states in our DFT code, 5 runs (244 to 247 atoms): 108 to 262 s each on 16 vCPUs (AMD EPYC, Intel Xeon).", "r²SCAN displacements of hydrogen in our DFT code, 3 runs (247 atoms): 266 to 382 s each on 16 vCPUs (Intel Xeon)."]}